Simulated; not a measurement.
{"formula": "GdAlO3", "space_group": "Pnma", "property": "relaxed structure and ground state", "method": {"name": "LAK", "program": "VASP 6.6.1", "in_general": "The crystal is relaxed with density functional theory in VASP, a plane-wave PAW code, using LAK, a meta-GGA functional, with spin. DFT starts from a learned potential's guess (PET-MAD or PET-OMat) where that lies near the starting structure, and from the starting structure too where the guess goes far. A few collinear magnetic orders are tried wherever a moment survives, and the relaxation keeps the starting symmetry unless such an order lowers it. All this is at 0 K, for perfectly ordered crystals, without zero-point energy, spin–orbit coupling, a Hubbard U or long-range dispersion forces. VASP gives the energies, forces and stresses, and our own optimiser moves the atoms and the cell, with the stress corrected for the finite cutoff."}, "structure": {"cell": {"a": 5.34, "b": 7.492, "c": 5.279}, "sites": [["Gd", "4c", 0.0389, 0.25, 0.4916], ["Al", "4a", 0, 0, 0], ["O", "4c", 0.4854, 0.25, 0.5725], ["O", "8d", 0.2148, 0.5385, 0.7154]], "relaxed_in": "LAK", "starting_structure": "a measured one from the Crystallography Open Database", "before_relaxation": {"space_group": "Pnma", "cell": {"a": 5.305, "b": 7.449, "c": 5.254}, "sites": [["Gd", "4c", 0.0378, 0.25, 0.4919], ["Al", "4a", 0, 0, 0], ["O", "4c", 0.4861, 0.25, 0.5721], ["O", "8d", 0.215, 0.5382, 0.7153]]}}, "values": {"volume_Å3_per_atom": 10.56, "density_g_per_cm3": 7.3, "formation_energy_eV_per_atom": -3.527, "band_gap_eV": 5.34, "least_direct_gap_eV": 5.41, "magnetic_order": "antiferromagnetic", "net_spin_moment_μB_per_formula_unit": 0.0, "largest_atomic_spin_moment_μB": 6.92}, "measured": ["Measured at 295 K: a = 5.305 Å, b = 7.449 Å and c = 5.254 Å (Acta Crystallographica C, 2004; COD 2014561). The relaxed volume is 1.7% larger. In the measured cell, the relaxed fractional coordinates put every atom within 0.01 Å of its measured place."], "notes_on_the_results": {"notes": ["Relaxed GdAlO₃: space group Pnma, 20 atoms in the primitive cell, 10.56 Å³ per atom, 7.30 g/cm³", "Neighbours: Gd has 10 O (8 at 2.32 to 2.64 and 2 at 2.99 Å) [2 more O at 3.17 Å]. Al has 6 O (4 at 1.91 and 2 at 1.92 Å) [AlO₆ octahedron]. O1 has 2 Al at 1.91 Å (156° apart) and 4 Gd (1 at 2.32, 1 at 2.42 and 2 at 2.99 Å). O2 has 2 Al at 1.91 and 1.92 Å (157° apart) and 3 Gd (1 at 2.35, 1 at 2.52 and 1 at 2.64 Å). The shortest Gd–Al distance is 3.09 Å, Gd–Gd 3.69 Å and Al–Al 3.75 Å.", "Formation energy: −3.527 eV per atom, from ferromagnetic hcp Gd (space group P6_3/mmc), fcc Al (space group Fm-3m) and O₂ molecules.", "Magnetism: antiferromagnetic, with no net moment. Spins are opposed in all of the Gd–Gd pairs at 3.69 Å and in all at 3.77 Å. The spins form alternating (110) layers, 2.2 Å apart. The pairs that O bridges at over 140° are Gd–O–Gd at 5.11 to 5.34 Å (162 to 167°), all parallel. The moments within atomic spheres, whose radii are about 0.4 of each atom's shortest bond and so grow with it, are Gd ±6.92 μB.", "This is the lowest state found from 13 collinear starts. On the structure relaxed from parallel spins, rougher runs with fewer k-points give the states these energies in meV per Gd, by the share of Gd–Gd pairs that are opposed: half at 3.69 Å, half at 3.77 Å, half at 5.11 Å, none at 5.28 Å and all at 5.34 Å, −5.7; all at 3.69 Å, half at 3.77 Å, half at 5.11 Å, all at 5.28 Å and none at 5.34 Å, −4.1; none at 3.69 Å, half at 3.77 Å, half at 5.11 Å, all at 5.28 Å and none at 5.34 Å, −3.8; half at 3.69 Å, half at 3.77 Å, half at 5.11 Å, all at 5.28 Å and all at 5.34 Å, −1.6; this order (all at 3.69 Å, all at 3.77 Å, none at 5.11 Å, none at 5.28 Å and none at 5.34 Å), −1.4; parallel, 0. With the full k-points, and relaxed only where that promised a gain, this state lies 1.4 meV per Gd below parallel spins. This order promised next to none, so its structure is the one to which the parallel start relaxed. The order that is lowest in the list ends 1.3 meV per Gd above this one. The list leaves out further states, from −1.2 up.", "Band gap (LAK): 5.34 eV, indirect, from the zone-boundary point k = (0.5, 0, 0.5) to the zone-boundary point k = (0.5, 0, 0). The least direct gap is 5.41 eV, at Γ. Here k is in the reciprocal axes of the conventional cell."]}, "run_times": {"this_calculation": ["VASP, LAK single point, 8 runs (20 atoms, spin-polarised, light settings): from 7.8 min to 38 min (both of those: 24 k-points) on 4 vCPUs (Intel Xeon), summing to 1.9 h.", "VASP, LAK single point, 12 runs (spin-polarised): from 4.2 min (40 atoms, 12 k-points, light settings) to 3.3 h (40 atoms, 48 k-points) on 16 vCPUs, summing to 6.3 h.", "VASP, LAK single point (40 atoms, 54 k-points, spin-polarised): 58 min on 32 vCPUs (AMD EPYC).", "The learned potential PET-OMat, finite-difference Hessian to precondition DFT's relaxation (20 atoms): 10 s on 4 vCPUs (AMD EPYC).", "VASP, LAK relaxation (20 atoms, 24 k-points, spin-polarised, 3 steps): 16 min on 16 vCPUs (AMD EPYC).", "VASP, LAK single point with band energies (20 atoms, 96 k-points, bands at 137 k-points, spin-polarised): 34 min on 16 vCPUs (Intel Xeon).", "Together these used 153 vCPU-hours."]}}